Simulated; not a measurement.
{"formula": "EuCoOSe", "space_group": "P6_3mc", "property": "band gap", "method": {"name": "HSE06, without phonons or spin–orbit coupling", "program": "our DFT code", "known_error": "In our tests on three rock-salt chalcogenides of divalent europium, HSE06's gap was 1 to 1.5 eV narrower than the measured one, and we have no test on its other compounds."}, "notes": ["With divalent europium this gap depends on the code: VASP's is usually about 0.3 eV narrower than our DFT code's.", "HSE06 can hold up moments and open a false gap in a compound that is really a metal, as many with one d electron or a mixed valence are.", "HSE06 with spin–orbit coupling isn't set up here for magnets.", "Coordinates of k are in the reciprocal axes of the conventional cell.", "The remaining notes are on the crystal's structure and ground state.", "r²SCAN can make the volume of a compound of divalent Eu 5% too small.", "r²SCAN can give a metal moments that are too large, or that the real one lacks, and can choose the wrong order."], "caution": "The crystal's structure or ground state is in some doubt; see the notes after the results.", "structure": {"cell": {"a": 3.963, "c": 11.01}, "sites": [["Eu", "2b", "1/3", "2/3", 0], ["Co", "2a", 0, 0, 0.2252], ["O", "2a", 0, 0, 0.0553], ["Se", "2b", "1/3", "2/3", 0.3013]], "relaxed_in": "r²SCAN", "starting_structure": "a calculated one from the Open Quantum Materials Database"}, "values": {"band_gap_eV": 0.79, "gap_type": "direct", "valence_top_at": "K", "conduction_bottom_at": "K", "least_direct_gap_eV": 0.79, "band_gap_with_spin_orbit_eV": null}, "ground_state": {"method": "r²SCAN", "program": "our DFT code", "energy_above_hull_meV_per_atom": 0, "band_gap_eV": 0.0, "magnetic_order": "ferrimagnetic"}, "notes_on_the_results": {"notes": ["Both edges belong to the majority spin.", "The valence bands are as high at a point near k = (0.29, 0.29, 0), to within 0.01 eV.", "The structure was relaxed as a metal's, since r²SCAN leaves it no gap.", "The remaining notes are on the crystal's structure and ground state.", "r²SCAN puts europium's filled 4f states too high, which often closes a gap, and then makes its magnetic order unreliable. In that functional the crystal's electrons nearly fill whole bands, so the real one may well be a semiconductor."]}, "run_times": {"this_property": ["Our DFT code, HSE06 single point with band energies, 3 runs (8 atoms, 147 k-points, spin-polarised): from 3.7 min (bands at 3 k-points) to 5.7 min (bands at 6 k-points) on 16 vCPUs (Intel Xeon), summing to 15 min.", "Our DFT code, PBEsol+U single point (8 atoms, 32 k-points, spin-polarised): 21 s on 4 vCPUs (Intel Xeon).", "Our DFT code, PBEsol+U search for the lowest filling of the orbitals (8 atoms, 32 k-points, spin-polarised, light settings): 44 s on 4 vCPUs (Intel Xeon).", "Our DFT code, PBEsol+U single point (8 atoms, 32 k-points, spin-polarised): 10 s on 4 vCPUs (Intel Xeon).", "Together these used 4.0 vCPU-hours."]}}